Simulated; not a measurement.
{"formula": "Ca3Au4Zn7", "space_group": "C2/m", "property": "orbital make-up of the electronic states", "method": {"name": "r²SCAN, with Löwdin's projections of the states", "program": "our DFT code", "known_error": "In our tests on 61 crystals, our DFT code and VASP agreed within 0.05 eV on a centre and 1 point on a share nine times in ten, but another choice of orbitals often changes a share by 10 to 60% of itself, and typically moves a centre by 0.1 eV, or by 0.3 for an early metal's d and 0.7 for a metal's p."}, "notes": ["Our DFT code projects the states on free atoms' orbitals, made orthogonal by Löwdin's method, and our own script averages over energy, so counts and shares are approximate.", "A shell's centre is the mean energy of the middle 80% of its filled states, over all its element's atoms, and its marks are the means around their 10% and 90% points. Its count includes its share of the bonds, so a formally empty shell has one too.", "In our tests against measurement (in arXiv:1505.05245 and arXiv:2007.11150), r²SCAN put the d states of Zn and Cd 1.6 to 3.2 eV too high.", "Energies are from the Fermi level, and states are counted down to −12 eV, or −17 for Zn 3d. A shell may have gaps between its marks, so its centre is a mean and needn't be a level. Weight in a distant band can pull a mark far out, and the centre too.", "Densities of states are of both spins, and are converged to about 5%, except beside narrow peaks and in dips. Those at the Fermi level are averaged over about 0.1 eV, so beside a steep edge they take in its tail.", "The empty d shell of Ca is projected on for the shares, and not for the counts.", "The d shell of Ca is wide enough to take in part of the neighbours' states, so its weight at the Fermi level can be too high.", "These states are calculated without spin–orbit coupling, which would split Au 5d."], "caution": "Some of these results are doubtful; see the notes after them.", "values": {"filled_shells": {"Au 5d": {"electrons_per_atom": 9.8, "centre_eV": -4.97, "lower_mark_eV": -6.4, "upper_mark_eV": -4.2}, "Zn 3d": {"electrons_per_atom": 10.0, "centre_eV": -7.53, "lower_mark_eV": -7.9, "upper_mark_eV": -6.9}}, "states_at_the_fermi_level_per_eV_per_atom": 0.38, "mean_states_per_eV_per_atom_in_ranges_from_the_fermi_level": {"−1.5 to 0 eV": 0.32, "−0.3 to 0 eV": 0.39, "0 to 0.3 eV": 0.38, "0 to 1.5 eV": 0.38}, "shares_at_the_fermi_level_percent": {"Ca 3d": 29, "Au 5d": 4, "Zn 3d": 1, "the rest": 67}, "states_at_the_fermi_level_per_eV_per_atom_of_its_element": {"Ca 3d": 0.51, "Au 5d": 0.054, "Zn 3d": 0.006}}, "structure": {"cell": {"a": 15.809, "b": 4.413, "c": 9.194, "beta": 124.34}, "sites": [["Ca", "2a", 0, 0, 0], ["Ca", "4i", 0.2968, 0, 0.294], ["Au", "4i", 0.1235, 0, 0.8412], ["Au", "4i", 0.3393, 0, 0.7046], ["Zn", "2c", 0, 0, 0.5], ["Zn", "4i", 0.1345, 0, 0.4216], ["Zn", "4i", 0.3297, 0, 0.9802], ["Zn", "4i", 0.499, 0, 0.6849]], "relaxed_in": "r²SCAN", "starting_structure": "a calculated one from the Alexandria database"}, "ground_state": {"method": "r²SCAN", "program": "our DFT code", "energy_above_hull_meV_per_atom": 4, "magnetic_order": "none"}, "notes_on_the_results": {"notes": ["Within 1.5 eV of the Fermi level the density of states, per eV and atom and averaged over about 0.1 eV, is highest (0.45) at +1.00 eV. Within 1.5 eV of the Fermi level it is lowest (0.24) at −1.35 eV.", "The rest of the states lies in shells that aren't named, such as most elements' outer s, or in no orbital, as between the atoms. At the Fermi level it is so large that the named shells are a poor description. Most metals' empty p shells aren't projected on, so their neighbours' counts and shares take in part of that weight."]}, "run_times": {"this_property": ["Our DFT code, r²SCAN single point with density of states, 2 runs (14 atoms, 9×9×9 k-mesh, 17×17×17 k-mesh for the density of states): 9.5 to 15 min each on 16 vCPUs (AMD EPYC).", "Of these, the runs added for the analysis of the shells (methods run: r²SCAN) used 3.9 vCPU-hours.", "Of these, the runs added for the analysis of the Fermi level (methods run: r²SCAN) used 2.5 vCPU-hours.", "A calculation may also rest on runs that weren't added for it."]}}